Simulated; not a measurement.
{"series": "A film of a wurtzite-type crystal (0001), 8 cation planes thick, at the polar bulk's lattice, between Al-ended IrAl(001) electrodes", "what_changes": "the film", "about": "These values are gathered from the members' own records, and the series may have further members that aren't given here. A pair of members is compared in the methods that have both. The methods disagree on it if two put it in opposite orders, each by more than any stated margin, and it's otherwise too close to tell if one is within that margin. Signs are counted likewise. A percentage is null where the mean size is within the margin. Agreement between methods doesn't show that they're right.", "quantities": [{"quantity": "the electron barrier at the top electrode, with the polarisation pointing towards it, with HSE06's band edges, in eV", "methods_and_checks": ["Each is a shorted, periodic stack at 0 K, relaxed in r²SCAN+rVV10 in VASP from one domain, with interfaces that the learned potential PET-MAD proposed. The other methods are single points on that structure. The electrodes are strained onto the film, by amounts and in cells that can differ between members. An alloy is one ordered arrangement. A stack with an electrode of pure Fe, Co or Ni has collinear spin, and any other has no spin, even if it's magnetic. A barrier is the distance from the Fermi level to the film's band edge, extrapolated to its outermost cations along the straight line of the electrostatic potential at its middle's atoms, whose slope is the field. In a polar (001) fluorite that line is fitted with a tail from each face, which falls to 31% a plane, so its field is the one that the middle would have without the faces' distortions. The values with HSE06's edges are r²SCAN+rVV10's, moved by HSE06's shift of the edge in the film's bulk, so for one bulk their changes are r²SCAN+rVV10's own. These ideal interfaces miss our marks against measured ones, which are rough, oxidised and full of defects. Our 52 barriers with HSE06's edges are a mean of 0.6 eV (28%) off, counting three that we couldn't calculate as wholly wrong, and their changes between electrodes 0.47 eV (94%), with 71% of signs right. In GaN the Fermi level always came out too near the valence band, by up to 1.2 eV. In our own tests, HSE06 in the whole stack differed from its edges alone by a mean of 0.15 eV, and by up to 0.7 (25%). An electrode twice as thick moved two stacks' barriers by up to 0.07 eV (3%), and Quantum ESPRESSO matched VASP's PBEsol barriers to a mean of 0.01 eV (under 1%). Faces of nearly the same energy can have very different barriers, and the search can miss a lower one. Between HfO₂, Hf₀.₅Zr₀.₅O₂ and ZrO₂ on one electrode, beyond the usual shift between those films, 30% of the barriers differed by over 0.25 eV (14% of their mean), and the worst by 2.5 eV, which can reverse the change on switching. So such a difference may come from the face that was found, and not from the film or electrode."], "members": [{"member": "Al₀.₆₇Sc₀.₃₃N", "note": "Its cell has 83 Å², with an electrode strained by up to 6%. It has doubts on a band edge that may pin a lower method.", "HSE06's edges on r²SCAN+rVV10's line-up": 1.93}, {"member": "Ga₀.₆₇Sc₀.₃₃N", "note": "Its cell has 85 Å², with an electrode strained by up to 4%. It has doubts on spin.", "HSE06's edges on r²SCAN+rVV10's line-up": 2.26}, {"member": "Zn₀.₆₇Mg₀.₃₃O", "note": "Its cell has 82 Å², with an electrode strained by up to 6%. The film is reconstructed at the face that the polarisation points towards, which can move a barrier by several tenths of an eV. It has doubts on carriers that may spill into the film in r²SCAN+rVV10. ", "HSE06's edges on r²SCAN+rVV10's line-up": 0.23}]}, {"quantity": "the electron barrier at the top electrode, with the polarisation pointing towards it, in eV", "methods_and_checks": ["Each is a shorted, periodic stack at 0 K, relaxed in r²SCAN+rVV10 in VASP from one domain, with interfaces that the learned potential PET-MAD proposed. The other methods are single points on that structure. The electrodes are strained onto the film, by amounts and in cells that can differ between members. An alloy is one ordered arrangement. A stack with an electrode of pure Fe, Co or Ni has collinear spin, and any other has no spin, even if it's magnetic. A barrier is the distance from the Fermi level to the film's band edge, extrapolated to its outermost cations along the straight line of the electrostatic potential at its middle's atoms, whose slope is the field. In a polar (001) fluorite that line is fitted with a tail from each face, which falls to 31% a plane, so its field is the one that the middle would have without the faces' distortions. These ideal interfaces miss our marks against measured ones, which are rough, oxidised and full of defects. Our 52 barriers with HSE06's edges are a mean of 0.6 eV (28%) off, counting three that we couldn't calculate as wholly wrong, and their changes between electrodes 0.47 eV (94%), with 71% of signs right. In GaN the Fermi level always came out too near the valence band, by up to 1.2 eV. In our own tests, HSE06 in the whole stack differed from its edges alone by a mean of 0.15 eV, and by up to 0.7 (25%). An electrode twice as thick moved two stacks' barriers by up to 0.07 eV (3%), and Quantum ESPRESSO matched VASP's PBEsol barriers to a mean of 0.01 eV (under 1%). Faces of nearly the same energy can have very different barriers, and the search can miss a lower one. Between HfO₂, Hf₀.₅Zr₀.₅O₂ and ZrO₂ on one electrode, beyond the usual shift between those films, 30% of the barriers differed by over 0.25 eV (14% of their mean), and the worst by 2.5 eV, which can reverse the change on switching. So such a difference may come from the face that was found, and not from the film or electrode."], "members": [{"member": "Al₀.₆₇Sc₀.₃₃N", "note": "Its cell has 83 Å², with an electrode strained by up to 6%. It has doubts on a band edge that may pin a lower method.", "r²SCAN+rVV10": 1.59, "PBEsol": 1.28, "LDA": 1.21, "RPBE": 1.41, "TASK": 2.0}, {"member": "Ga₀.₆₇Sc₀.₃₃N", "note": "Its cell has 85 Å², with an electrode strained by up to 4%. It has doubts on spin.", "r²SCAN+rVV10": 1.93, "PBEsol": 1.59, "LDA": 1.62, "RPBE": 1.72}, {"member": "Zn₀.₆₇Mg₀.₃₃O", "note": "Its cell has 82 Å², with an electrode strained by up to 6%. The film is reconstructed at the face that the polarisation points towards, which can move a barrier by several tenths of an eV. It has doubts on carriers that may spill into the film in r²SCAN+rVV10. ", "r²SCAN+rVV10": -0.17, "PBEsol": -0.39, "LDA": -0.39, "RPBE": -0.27}], "agreement": {"margin": 0.05, "all methods": {"on_each_member's_sign": {"agree": 3, "disagree": 0}, "on_each_pair's_order": {"agree": 3, "disagree": 0}}, "PBEsol against r²SCAN+rVV10": {"on_each_member's_sign": {"agree": 3, "disagree": 0}, "on_each_pair's_order": {"agree": 3, "disagree": 0}, "mean_difference": -0.29, "mean_absolute_difference_as_percent_of_the_mean_size": 23.6, "mean_absolute_difference_in_changes_between_members_as_percent_of_their_mean_size": 5.7}, "LDA against r²SCAN+rVV10": {"on_each_member's_sign": {"agree": 3, "disagree": 0}, "on_each_pair's_order": {"agree": 3, "disagree": 0}, "mean_difference": -0.303, "mean_absolute_difference_as_percent_of_the_mean_size": 24.7, "mean_absolute_difference_in_changes_between_members_as_percent_of_their_mean_size": 7.6}, "RPBE against r²SCAN+rVV10": {"on_each_member's_sign": {"agree": 3, "disagree": 0}, "on_each_pair's_order": {"agree": 3, "disagree": 0}, "mean_difference": -0.163, "mean_absolute_difference_as_percent_of_the_mean_size": 13.3, "mean_absolute_difference_in_changes_between_members_as_percent_of_their_mean_size": 5.2}}}, {"quantity": "the electron barrier at the top electrode, with the polarisation pointing away from it, with HSE06's band edges, in eV", "methods_and_checks": ["Each is a shorted, periodic stack at 0 K, relaxed in r²SCAN+rVV10 in VASP from one domain, with interfaces that the learned potential PET-MAD proposed. The other methods are single points on that structure. The electrodes are strained onto the film, by amounts and in cells that can differ between members. An alloy is one ordered arrangement. A stack with an electrode of pure Fe, Co or Ni has collinear spin, and any other has no spin, even if it's magnetic. A barrier is the distance from the Fermi level to the film's band edge, extrapolated to its outermost cations along the straight line of the electrostatic potential at its middle's atoms, whose slope is the field. In a polar (001) fluorite that line is fitted with a tail from each face, which falls to 31% a plane, so its field is the one that the middle would have without the faces' distortions. The values with HSE06's edges are r²SCAN+rVV10's, moved by HSE06's shift of the edge in the film's bulk, so for one bulk their changes are r²SCAN+rVV10's own. These ideal interfaces miss our marks against measured ones, which are rough, oxidised and full of defects. Our 52 barriers with HSE06's edges are a mean of 0.6 eV (28%) off, counting three that we couldn't calculate as wholly wrong, and their changes between electrodes 0.47 eV (94%), with 71% of signs right. In GaN the Fermi level always came out too near the valence band, by up to 1.2 eV. In our own tests, HSE06 in the whole stack differed from its edges alone by a mean of 0.15 eV, and by up to 0.7 (25%). An electrode twice as thick moved two stacks' barriers by up to 0.07 eV (3%), and Quantum ESPRESSO matched VASP's PBEsol barriers to a mean of 0.01 eV (under 1%). Faces of nearly the same energy can have very different barriers, and the search can miss a lower one. Between HfO₂, Hf₀.₅Zr₀.₅O₂ and ZrO₂ on one electrode, beyond the usual shift between those films, 30% of the barriers differed by over 0.25 eV (14% of their mean), and the worst by 2.5 eV, which can reverse the change on switching. So such a difference may come from the face that was found, and not from the film or electrode."], "members": [{"member": "Al₀.₆₇Sc₀.₃₃N", "note": "Its cell has 83 Å², with an electrode strained by up to 6%. It has doubts on a band edge that may pin a lower method.", "HSE06's edges on r²SCAN+rVV10's line-up": 0.69}, {"member": "Ga₀.₆₇Sc₀.₃₃N", "note": "Its cell has 85 Å², with an electrode strained by up to 4%. It has doubts on spin.", "HSE06's edges on r²SCAN+rVV10's line-up": 0.97}, {"member": "Zn₀.₆₇Mg₀.₃₃O", "note": "Its cell has 82 Å², with an electrode strained by up to 6%. The film is reconstructed at the face that the polarisation points towards, which can move a barrier by several tenths of an eV. It has doubts on carriers that may spill into the film in r²SCAN+rVV10. ", "HSE06's edges on r²SCAN+rVV10's line-up": -0.44}]}, {"quantity": "the electron barrier at the top electrode, with the polarisation pointing away from it, in eV", "methods_and_checks": ["Each is a shorted, periodic stack at 0 K, relaxed in r²SCAN+rVV10 in VASP from one domain, with interfaces that the learned potential PET-MAD proposed. The other methods are single points on that structure. The electrodes are strained onto the film, by amounts and in cells that can differ between members. An alloy is one ordered arrangement. A stack with an electrode of pure Fe, Co or Ni has collinear spin, and any other has no spin, even if it's magnetic. A barrier is the distance from the Fermi level to the film's band edge, extrapolated to its outermost cations along the straight line of the electrostatic potential at its middle's atoms, whose slope is the field. In a polar (001) fluorite that line is fitted with a tail from each face, which falls to 31% a plane, so its field is the one that the middle would have without the faces' distortions. These ideal interfaces miss our marks against measured ones, which are rough, oxidised and full of defects. Our 52 barriers with HSE06's edges are a mean of 0.6 eV (28%) off, counting three that we couldn't calculate as wholly wrong, and their changes between electrodes 0.47 eV (94%), with 71% of signs right. In GaN the Fermi level always came out too near the valence band, by up to 1.2 eV. In our own tests, HSE06 in the whole stack differed from its edges alone by a mean of 0.15 eV, and by up to 0.7 (25%). An electrode twice as thick moved two stacks' barriers by up to 0.07 eV (3%), and Quantum ESPRESSO matched VASP's PBEsol barriers to a mean of 0.01 eV (under 1%). Faces of nearly the same energy can have very different barriers, and the search can miss a lower one. Between HfO₂, Hf₀.₅Zr₀.₅O₂ and ZrO₂ on one electrode, beyond the usual shift between those films, 30% of the barriers differed by over 0.25 eV (14% of their mean), and the worst by 2.5 eV, which can reverse the change on switching. So such a difference may come from the face that was found, and not from the film or electrode."], "members": [{"member": "Al₀.₆₇Sc₀.₃₃N", "note": "Its cell has 83 Å², with an electrode strained by up to 6%. It has doubts on a band edge that may pin a lower method.", "r²SCAN+rVV10": 0.35, "PBEsol": 0.16, "LDA": 0.11, "RPBE": 0.27, "TASK": 0.62}, {"member": "Ga₀.₆₇Sc₀.₃₃N", "note": "Its cell has 85 Å², with an electrode strained by up to 4%. It has doubts on spin.", "r²SCAN+rVV10": 0.64, "PBEsol": 0.45, "LDA": 0.48, "RPBE": 0.56}, {"member": "Zn₀.₆₇Mg₀.₃₃O", "note": "Its cell has 82 Å², with an electrode strained by up to 6%. The film is reconstructed at the face that the polarisation points towards, which can move a barrier by several tenths of an eV. It has doubts on carriers that may spill into the film in r²SCAN+rVV10. ", "r²SCAN+rVV10": -0.83, "PBEsol": -0.97, "LDA": -0.97, "RPBE": -0.85}], "agreement": {"margin": 0.05, "all methods": {"on_each_member's_sign": {"agree": 3, "disagree": 0}, "on_each_pair's_order": {"agree": 3, "disagree": 0}}, "PBEsol against r²SCAN+rVV10": {"on_each_member's_sign": {"agree": 3, "disagree": 0}, "on_each_pair's_order": {"agree": 3, "disagree": 0}, "mean_difference": -0.173, "mean_absolute_difference_as_percent_of_the_mean_size": 28.6, "mean_absolute_difference_in_changes_between_members_as_percent_of_their_mean_size": 3.4}, "LDA against r²SCAN+rVV10": {"on_each_member's_sign": {"agree": 3, "disagree": 0}, "on_each_pair's_order": {"agree": 3, "disagree": 0}, "mean_difference": -0.18, "mean_absolute_difference_as_percent_of_the_mean_size": 29.7, "mean_absolute_difference_in_changes_between_members_as_percent_of_their_mean_size": 6.8}, "RPBE against r²SCAN+rVV10": {"on_each_member's_sign": {"agree": 3, "disagree": 0}, "on_each_pair's_order": {"agree": 3, "disagree": 0}, "mean_difference": -0.06, "mean_absolute_difference_as_percent_of_the_mean_size": 9.9, "mean_absolute_difference_in_changes_between_members_as_percent_of_their_mean_size": 4.1}}}, {"quantity": "the upward polarisation in the film's middle, as a share of the bulk's at the same strain, after relaxing from the upward state", "methods_and_checks": ["Each is a shorted, periodic stack at 0 K, relaxed in r²SCAN+rVV10 in VASP from one domain, with interfaces that the learned potential PET-MAD proposed. The other methods are single points on that structure. The electrodes are strained onto the film, by amounts and in cells that can differ between members. An alloy is one ordered arrangement. A stack with an electrode of pure Fe, Co or Ni has collinear spin, and any other has no spin, even if it's magnetic. The barriers' changes on switching also miss our mark. Eight are a mean of 0.7 eV (130%) from measured ones, which is worse than guessing no change. SrRuO₃'s screening length on BaTiO₃ is 2.1 and 3.4 times two measured ones. An electrode twice as thick moved two stacks' changes by 0.05 eV (14 and 10%). Faces of nearly the same energy can have very different barriers, and the search can miss a lower one. Between HfO₂, Hf₀.₅Zr₀.₅O₂ and ZrO₂ on one electrode, beyond the usual shift between those films, 30% of the barriers differed by over 0.25 eV (14% of their mean), and the worst by 2.5 eV, which can reverse the change on switching. So such a difference may come from the face that was found, and not from the film or electrode."], "members": [{"member": "Al₀.₆₇Sc₀.₃₃N", "note": "Its cell has 83 Å², with an electrode strained by up to 6%. It has doubts on a band edge that may pin a lower method.", "r²SCAN+rVV10": 1.06}, {"member": "Ga₀.₆₇Sc₀.₃₃N", "note": "Its cell has 85 Å², with an electrode strained by up to 4%. It has doubts on spin.", "r²SCAN+rVV10": 1.05}, {"member": "Zn₀.₆₇Mg₀.₃₃O", "note": "Its cell has 82 Å², with an electrode strained by up to 6%. The film is reconstructed at the face that the polarisation points towards, which can move a barrier by several tenths of an eV. It has doubts on carriers that may spill into the film in r²SCAN+rVV10. ", "r²SCAN+rVV10": 1.02}]}, {"quantity": "the top electrode's electron barrier with the polarisation pointing away from it, less that with it pointing towards it, in eV", "methods_and_checks": ["Each is a shorted, periodic stack at 0 K, relaxed in r²SCAN+rVV10 in VASP from one domain, with interfaces that the learned potential PET-MAD proposed. The other methods are single points on that structure. The electrodes are strained onto the film, by amounts and in cells that can differ between members. An alloy is one ordered arrangement. A stack with an electrode of pure Fe, Co or Ni has collinear spin, and any other has no spin, even if it's magnetic. A barrier is the distance from the Fermi level to the film's band edge, extrapolated to its outermost cations along the straight line of the electrostatic potential at its middle's atoms, whose slope is the field. In a polar (001) fluorite that line is fitted with a tail from each face, which falls to 31% a plane, so its field is the one that the middle would have without the faces' distortions. A cubic electrode on a perovskite starts from one registry in both polarities, and otherwise each polarity has its own lowest interfaces. A change in their bonding can outweigh the imperfect screening, and reverse the sign. The barriers' changes on switching also miss our mark. Eight are a mean of 0.7 eV (130%) from measured ones, which is worse than guessing no change. SrRuO₃'s screening length on BaTiO₃ is 2.1 and 3.4 times two measured ones. An electrode twice as thick moved two stacks' changes by 0.05 eV (14 and 10%). Faces of nearly the same energy can have very different barriers, and the search can miss a lower one. Between HfO₂, Hf₀.₅Zr₀.₅O₂ and ZrO₂ on one electrode, beyond the usual shift between those films, 30% of the barriers differed by over 0.25 eV (14% of their mean), and the worst by 2.5 eV, which can reverse the change on switching. So such a difference may come from the face that was found, and not from the film or electrode."], "members": [{"member": "Al₀.₆₇Sc₀.₃₃N", "note": "Its cell has 83 Å², with an electrode strained by up to 6%. It has doubts on a band edge that may pin a lower method.", "r²SCAN+rVV10": -1.24, "PBEsol": -1.11, "LDA": -1.1, "RPBE": -1.14, "TASK": -1.39}, {"member": "Ga₀.₆₇Sc₀.₃₃N", "note": "Its cell has 85 Å², with an electrode strained by up to 4%. It has doubts on spin.", "r²SCAN+rVV10": -1.29, "PBEsol": -1.13, "LDA": -1.14, "RPBE": -1.16}, {"member": "Zn₀.₆₇Mg₀.₃₃O", "note": "Its cell has 82 Å², with an electrode strained by up to 6%. The film is reconstructed at the face that the polarisation points towards, which can move a barrier by several tenths of an eV. It has doubts on carriers that may spill into the film in r²SCAN+rVV10. ", "r²SCAN+rVV10": -0.67, "PBEsol": -0.58, "LDA": -0.58, "RPBE": -0.58}], "agreement": {"margin": 0.05, "all methods": {"on_each_member's_sign": {"agree": 3, "disagree": 0}, "on_each_pair's_order": {"agree": 2, "disagree": 0, "too_close_to_tell": 1}}, "PBEsol against r²SCAN+rVV10": {"on_each_member's_sign": {"agree": 3, "disagree": 0}, "on_each_pair's_order": {"agree": 2, "disagree": 0, "too_close_to_tell": 1}, "mean_difference": 0.127, "mean_absolute_difference_as_percent_of_the_mean_size": 11.9, "mean_absolute_difference_in_changes_between_members_as_percent_of_their_mean_size": 11.3}, "LDA against r²SCAN+rVV10": {"on_each_member's_sign": {"agree": 3, "disagree": 0}, "on_each_pair's_order": {"agree": 2, "disagree": 0, "too_close_to_tell": 1}, "mean_difference": 0.127, "mean_absolute_difference_as_percent_of_the_mean_size": 11.9, "mean_absolute_difference_in_changes_between_members_as_percent_of_their_mean_size": 9.7}, "RPBE against r²SCAN+rVV10": {"on_each_member's_sign": {"agree": 3, "disagree": 0}, "on_each_pair's_order": {"agree": 2, "disagree": 0, "too_close_to_tell": 1}, "mean_difference": 0.107, "mean_absolute_difference_as_percent_of_the_mean_size": 10.0, "mean_absolute_difference_in_changes_between_members_as_percent_of_their_mean_size": 6.5}}}, {"quantity": "the top electrode's effective screening length, in Å", "methods_and_checks": ["Each is a shorted, periodic stack at 0 K, relaxed in r²SCAN+rVV10 in VASP from one domain, with interfaces that the learned potential PET-MAD proposed. The other methods are single points on that structure. The electrodes are strained onto the film, by amounts and in cells that can differ between members. An alloy is one ordered arrangement. A stack with an electrode of pure Fe, Co or Ni has collinear spin, and any other has no spin, even if it's magnetic. A barrier is the distance from the Fermi level to the film's band edge, extrapolated to its outermost cations along the straight line of the electrostatic potential at its middle's atoms, whose slope is the field. In a polar (001) fluorite that line is fitted with a tail from each face, which falls to 31% a plane, so its field is the one that the middle would have without the faces' distortions. The effective screening length is ε₀ times the barrier's change on switching, over the displacement field's. A cubic electrode on a perovskite starts from one registry in both polarities, and otherwise each polarity has its own lowest interfaces. A change in their bonding can outweigh the imperfect screening, and reverse the sign. The barriers' changes on switching also miss our mark. Eight are a mean of 0.7 eV (130%) from measured ones, which is worse than guessing no change. SrRuO₃'s screening length on BaTiO₃ is 2.1 and 3.4 times two measured ones. An electrode twice as thick moved two stacks' changes by 0.05 eV (14 and 10%). Faces of nearly the same energy can have very different barriers, and the search can miss a lower one. Between HfO₂, Hf₀.₅Zr₀.₅O₂ and ZrO₂ on one electrode, beyond the usual shift between those films, 30% of the barriers differed by over 0.25 eV (14% of their mean), and the worst by 2.5 eV, which can reverse the change on switching. So such a difference may come from the face that was found, and not from the film or electrode."], "members": [{"member": "Al₀.₆₇Sc₀.₃₃N", "note": "Its cell has 83 Å², with an electrode strained by up to 6%. It has doubts on a band edge that may pin a lower method.", "r²SCAN+rVV10": -0.047}, {"member": "Ga₀.₆₇Sc₀.₃₃N", "note": "Its cell has 85 Å², with an electrode strained by up to 4%. It has doubts on spin.", "r²SCAN+rVV10": -0.046}, {"member": "Zn₀.₆₇Mg₀.₃₃O", "note": "Its cell has 82 Å², with an electrode strained by up to 6%. The film is reconstructed at the face that the polarisation points towards, which can move a barrier by several tenths of an eV. It has doubts on carriers that may spill into the film in r²SCAN+rVV10. ", "r²SCAN+rVV10": -0.034}]}, {"quantity": "the field along the polarisation, in MV/cm", "methods_and_checks": ["Each is a shorted, periodic stack at 0 K, relaxed in r²SCAN+rVV10 in VASP from one domain, with interfaces that the learned potential PET-MAD proposed. The other methods are single points on that structure. The electrodes are strained onto the film, by amounts and in cells that can differ between members. An alloy is one ordered arrangement. A stack with an electrode of pure Fe, Co or Ni has collinear spin, and any other has no spin, even if it's magnetic. A barrier is the distance from the Fermi level to the film's band edge, extrapolated to its outermost cations along the straight line of the electrostatic potential at its middle's atoms, whose slope is the field. In a polar (001) fluorite that line is fitted with a tail from each face, which falls to 31% a plane, so its field is the one that the middle would have without the faces' distortions. A cubic electrode on a perovskite starts from one registry in both polarities, and otherwise each polarity has its own lowest interfaces. A change in their bonding can outweigh the imperfect screening, and reverse the sign. The barriers' changes on switching also miss our mark. Eight are a mean of 0.7 eV (130%) from measured ones, which is worse than guessing no change. SrRuO₃'s screening length on BaTiO₃ is 2.1 and 3.4 times two measured ones. An electrode twice as thick moved two stacks' changes by 0.05 eV (14 and 10%). Faces of nearly the same energy can have very different barriers, and the search can miss a lower one. Between HfO₂, Hf₀.₅Zr₀.₅O₂ and ZrO₂ on one electrode, beyond the usual shift between those films, 30% of the barriers differed by over 0.25 eV (14% of their mean), and the worst by 2.5 eV, which can reverse the change on switching. So such a difference may come from the face that was found, and not from the film or electrode."], "members": [{"member": "Al₀.₆₇Sc₀.₃₃N", "note": "Its cell has 83 Å², with an electrode strained by up to 6%. It has doubts on a band edge that may pin a lower method.", "r²SCAN+rVV10": 7.07, "PBEsol": 6.36, "LDA": 6.26, "RPBE": 6.52, "TASK": 7.92}, {"member": "Ga₀.₆₇Sc₀.₃₃N", "note": "Its cell has 85 Å², with an electrode strained by up to 4%. It has doubts on spin.", "r²SCAN+rVV10": 7.05, "PBEsol": 6.22, "LDA": 6.25, "RPBE": 6.36}, {"member": "Zn₀.₆₇Mg₀.₃₃O", "note": "Its cell has 82 Å², with an electrode strained by up to 6%. The film is reconstructed at the face that the polarisation points towards, which can move a barrier by several tenths of an eV. It has doubts on carriers that may spill into the film in r²SCAN+rVV10. ", "r²SCAN+rVV10": 3.67, "PBEsol": 3.19, "LDA": 3.18, "RPBE": 3.22}], "agreement": {"margin": 0.3, "all methods": {"on_each_member's_sign": {"agree": 3, "disagree": 0}, "on_each_pair's_order": {"agree": 2, "disagree": 0, "too_close_to_tell": 1}}, "PBEsol against r²SCAN+rVV10": {"on_each_member's_sign": {"agree": 3, "disagree": 0}, "on_each_pair's_order": {"agree": 2, "disagree": 0, "too_close_to_tell": 1}, "mean_difference": -0.673, "mean_absolute_difference_as_percent_of_the_mean_size": 11.4, "mean_absolute_difference_in_changes_between_members_as_percent_of_their_mean_size": 10.3}, "LDA against r²SCAN+rVV10": {"on_each_member's_sign": {"agree": 3, "disagree": 0}, "on_each_pair's_order": {"agree": 2, "disagree": 0, "too_close_to_tell": 1}, "mean_difference": -0.7, "mean_absolute_difference_as_percent_of_the_mean_size": 11.8, "mean_absolute_difference_in_changes_between_members_as_percent_of_their_mean_size": 9.4}, "RPBE against r²SCAN+rVV10": {"on_each_member's_sign": {"agree": 3, "disagree": 0}, "on_each_pair's_order": {"agree": 2, "disagree": 0, "too_close_to_tell": 1}, "mean_difference": -0.563, "mean_absolute_difference_as_percent_of_the_mean_size": 9.5, "mean_absolute_difference_in_changes_between_members_as_percent_of_their_mean_size": 7.1}}}]}